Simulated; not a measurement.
{"formula": "BaB12H12", "space_group": "P31c", "property": "vacancy", "of": {"defect": "H vacancy", "site": ["H", "6c", 0.0902, 0.4223, 0.8249], "charge": 0}, "method": {"name": "r²SCAN supercell, relaxed in a fixed cell", "program": "dft", "known_error": "In 25 pure metals the vacancy's energy was 0.3 eV from the measured one on average and up to 1.1 eV off, and five vacancies other than O's in compounds with a gap were 0.2 to 1.1 eV too low; no alloy or metallic compound was checked, and of magnetic compounds only two oxides, whose O vacancies were 0.3 and 0.9 eV too high."}, "notes": ["It is in a supercell of 150 atoms that repeats every 12.6 Å.", "In the compound the chemical potential of H is at most its element's, and wherever it is lower, the vacancy costs less by as much.", "Only the neutral defect was calculated, though in a crystal with a gap a charged one may cost less.", "An element's sites are numbered in the order in which the structure lists them.", "The remaining notes are on the crystal's structure and ground state.", "The gap in r²SCAN is typically 20 to 30% too narrow, by our tests."], "values": {"formation_energy_with_its_atom_put_in_its_element_eV": 2.08, "the_same_with_no_atom_moved_eV": 2.12, "element_as": "H₂ molecules", "change_of_net_moment_muB": 1.0}, "structure": {"cell": {"a": 7.292, "c": 11.776}, "sites": [["Ba", "2b", "1/3", "2/3", -0.0003], ["B", "6c", 0.0848, 0.4711, 0.3477], ["B", "6c", 0.1365, 0.7194, 0.4023], ["B", "6c", 0.1797, 0.5448, 0.4887], ["B", "6c", 0.2121, 0.6998, 0.2613], ["H", "6c", 0.0016, 0.7596, 0.9223], ["H", "6c", 0.0739, 0.4586, 0.5706], ["H", "6c", 0.0902, 0.4223, 0.8249], ["H", "6c", 0.1243, 0.7243, 0.1816]], "relaxed_in": "r²SCAN", "starting_structure": "a calculated one from the Materials Project"}, "ground_state": {"method": "r²SCAN", "program": "dft", "energy_above_hull_meV_per_atom": 0, "magnetic_order": "none"}, "notes_on_the_results": {"notes": ["Of the sites that DFT relaxed, the cheapest is H3.", "Relaxing moves the nearest atom, B, by 0.06 Å outwards.", "The crystal's gap in r²SCAN is 6.26 eV, and the vacancy leaves 1.0 electrons in it, about 2.2 eV above the valence band, and 1.0 empty states in it, about 4.7 eV above the valence band.", "A learned potential (PET-OMat) gave DFT its first guesses, and found no other low minimum by pushing the atoms around this vacancy. Also relaxed: H2, 0.02 eV higher (its largest move is H's 0.13 Å and its highest filled level lies about 2.2 eV above the valence band); H4, 0.03 eV higher (its largest move is B's 0.10 Å and its highest filled level lies about 2.2 eV above the valence band); H1, 0.05 eV higher (its largest move is H's 0.08 Å and its highest filled level lies about 2.4 eV above the valence band)."]}, "run_times": {"this_property": ["Choice of a supercell: 2 s on 16 vCPUs (AMD EPYC).", "The learned potential PET-OMat, relaxations of a supercell with a vacancy (149 atoms, 4 defect positions): 3.1 min on 16 vCPUs (AMD EPYC).", "r²SCAN relaxation in a fixed cell, 9 runs (4 k-points, 4 steps): from 20 s (149 atoms) to 42 s (149 atoms, spin-polarised) on 16 vCPUs (AMD EPYC), summing to 3.9 min.", "r²SCAN single point, 17 runs: from 9 s (50 atoms, 48 k-points) to 87 s (149 atoms, 16 k-points, spin-polarised) on 16 vCPUs (AMD EPYC), summing to 11 min.", "r²SCAN single point (50 atoms, 12 k-points): 12 s on 4 vCPUs (AMD EPYC).", "Together these used 4.8 vCPU-hours.", "Its runs, timed or not, include those on the perfect crystal, but not any shared ones behind its element's energy."]}}